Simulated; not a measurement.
{"formula": "V5W11", "space_group": "P4/mmm", "property": "plasma frequency and Fermi velocity", "method": {"name": "r²SCAN", "program": "The DFT code and BoltzTraP2 26.3.1", "known_error": "In our tests on 28 metals, its plasma frequencies missed the measured ones by 13% in the median and were mostly too high, most of all in the magnets Fe and FeSn, at 1.7 and 2.6 times the measured."}, "notes": ["The sums over the Fermi surface are at 300 K, without spin–orbit coupling. The plasma frequency is Drude's, unscreened. All electrons are taken to have one mean free path λ, which isn't calculated. Correlations that make electrons heavier are left out."], "caution": "Some of these results are doubtful; see the notes after them.", "values": {"plasma_frequency_eV": 6.56, "rms_fermi_velocity_1e5_m_per_s": 7.64, "resistivity_times_mean_free_path_1e-16_ohm_m2": 9.36, "lowest_plasma_frequency_eV": 6.55, "highest_plasma_frequency_eV": 6.6, "resistivity_times_mean_free_path_along_best_axis_1e-16_ohm_m2": 9.26, "resistivity_times_mean_free_path_along_worst_axis_1e-16_ohm_m2": 9.41}, "structure": {"cell": {"a": 6.215, "c": 6.222}, "sites": [["V", "1a", 0, 0, 0], ["V", "2e", 0, 0.5, 0.5], ["V", "2f", 0, 0.5, 0], ["W", "1b", 0, 0, 0.5], ["W", "1c", 0.5, 0.5, 0], ["W", "1d", 0.5, 0.5, 0.5], ["W", "8r", 0.2486, 0.2486, 0.2484]], "relaxed_in": "r²SCAN", "starting_structure": "a calculated one from the Open Quantum Materials Database"}, "ground_state": {"method": "r²SCAN", "program": "dft", "energy_above_hull_meV_per_atom": 9, "magnetic_order": "none"}, "notes_on_the_results": {"notes": ["The plasma frequency is 6.55 eV in the ab plane and 6.60 along c, with a root mean square of 6.56. On their own k-mesh, these sums have 0.42 states per eV and atom at the Fermi level.", "The resistivity times λ is 9.41 × 10⁻¹⁶ Ω m² in the ab plane and 9.26 along c, with a harmonic mean of 9.36.", "A check of the slopes at some points suggests that the interpolation makes the plasma frequency about 4% too low."]}, "run_times": {"this_property": ["r²SCAN single point with band energies, 29 runs (16 atoms, 200 k-points): from 10 s (bands at 45 k-points) to 64 s (bands at 847 k-points) on 16 vCPUs (AMD EPYC), summing to 18 min.", "BoltzTraP2, band interpolation and Boltzmann transport, 5 runs (16 atoms, 15 bands): from 10 s (100 irreducible k-points) to 22 s (1,386 irreducible k-points) on 4 vCPUs (Intel Xeon), summing to 69 s.", "BoltzTraP2, band interpolation and Boltzmann transport, 2 runs (16 atoms, 15 bands): 86 s (3,720 irreducible k-points) and 8.3 min (10,164 irreducible k-points) on 32 vCPUs (AMD EPYC).", "Together these used 10 vCPU-hours."]}}